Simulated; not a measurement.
{"formula": "LaIr2Zn5", "space_group": "Immm", "property": "electric field gradients and quadrupole couplings", "method": {"name": "r²SCAN", "program": "dft", "known_error": "These runs use's own PAW data, which differ from the ground state's."}, "notes": ["The gradients are for atoms at rest. Vzz is the tensor's principal value of largest size. A coupling is the size of eQVzz/h, for the isotope's tabulated quadrupole moment Q (Stone, IAEA, INDC(NDS)-0833, 2021). A site's number counts its element's sites in the structure's order.", "Spin–orbit coupling is left out, which can move the gradients at and beside Ir. In our tests it moved some heavy elements' by next to nothing, and Bi's in Bi₂Se₃ by over half."], "caution": "Some of these results are doubtful; see the notes after them.", "values": {"sites": {"La": {"Vzz_1e21_V_per_m2": 15.3, "asymmetry": 0.46, "isotope": "139La", "quadrupole_coupling_size_MHz": 76.3, "highest_NQR_line_MHz": 16.0}, "Ir": {"Vzz_1e21_V_per_m2": 5.51, "asymmetry": 0.58, "Vzz_axis": "along a", "isotope": "191Ir", "quadrupole_coupling_size_MHz": 109, "highest_NQR_line_MHz": 57.3}, "Zn1": {"Vzz_1e21_V_per_m2": -12.3, "asymmetry": 0.07, "isotope": "67Zn", "quadrupole_coupling_size_MHz": 36.3, "highest_NQR_line_MHz": 10.9}, "Zn2": {"Vzz_1e21_V_per_m2": 6.8, "asymmetry": 0.62, "isotope": "67Zn", "quadrupole_coupling_size_MHz": 20.1, "highest_NQR_line_MHz": 5.65}}}, "structure": {"cell": {"a": 4.059, "b": 7.485, "c": 9.44}, "sites": [["La", "2a", 0, 0, 0], ["Ir", "4j", 0.5, 0, 0.2402], ["Zn", "2d", 0.5, 0, 0.5], ["Zn", "8l", 0, 0.1796, 0.339]], "relaxed_in": "r²SCAN", "starting_structure": "a calculated one from the Alexandria database"}, "ground_state": {"method": "r²SCAN", "program": "dft", "energy_above_hull_meV_per_atom": 72, "magnetic_order": "none"}, "notes_on_the_results": {"notes": ["At Ir, a coarser mesh of k-points changes the gradient by 8%.", "By Löwdin's projections in the DFT code, Ir's d orbitals hold 8.54 electrons, and dxy + dx²−y² − (dxz + dyz)/2 − dz² is −0.05, with z along the axis of Vzz. These counts move charge from anions to cations, so they compare only between sites with like neighbours, and to about 0.03 electron. A positive imbalance makes Vzz more positive, but uneven p orbitals, which aren't counted, often outweigh it.", "The gradient at Ir is less sure than the known error says.", "At La, Zn1 and Zn2, a coarser mesh of k-points may change the gradient by up to a quarter, or by 0.04 × 10²¹ V/m² where it is small."]}, "run_times": {"this_property": ["r²SCAN single point with electric field gradients (8 atoms, 2,880 k-points): 1.9 min on 4 vCPUs (Intel Xeon).", "r²SCAN single point with electric field gradients on a coarser k-mesh as a check (8 atoms, 1,536 k-points): 42 s on 4 vCPUs (Intel Xeon).", "r²SCAN single point (8 atoms, 640 k-points): 39 s on 4 vCPUs (AMD EPYC).", "Together these used 13 vCPU-minutes."]}}